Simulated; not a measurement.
{"reaction": "In(NMe2)3 + H2S → In(NMe2)2(SH) + HNMe2", "what": "Exchange of NMe2 in tris(dimethylamido)indium with H2S, in the gas", "ligands": {"NMe2": "dimethylamido", "SH": "sulfanyl"}, "about": "Each species is calculated as one uncharged molecule in vacuum, in its lowest form found, whatever its form in a real solid, liquid or vapour. Molecules are chosen to fill series, and some have never been made.", "series": ["Exchange of NMe2 in M(NMe2)3 with H2S, in the gas", "Exchange of X in InX3 with H2S, in the gas", "Exchange of NMe2 in In(NMe2)3 with a co-reactant, in the gas"], "method": {"program": "The DFT code, in Gaussian basis sets, with all electrons and scalar relativity (X2C).", "structures": "Shapes, conformers and spins were searched with the learned potential OrbMol-v2. The lowest few of each spin were then relaxed in PBE0-D3(BJ), which also gave the harmonic vibrations. That used x2c-TZVPPall on C and H, and the energies' basis on other atoms.", "energies": "Single points on those structures, each with a search for lower electronic states, in x2c-TZVPPall (quadruple zeta from K on) with added diffuse functions, and with no counterpoise correction. Open shells are unrestricted, and so is a singlet where that lowers it. Each species has the spin that is lowest in ωB97M-V, which is the main method. ωB97M(2) is a double hybrid.", "CCSD(T)": "On restricted Hartree–Fock orbitals, in x2c-TZVPPall, plus MP2's change on going to x2c-QZVPPall with added diffuse functions. Hf to Hg instead have cc-pwCVTZ-PP and cc-pwCVQZ-PP, with core potentials. The valence is correlated, with any shells just under it, and the rest is frozen. It isn't extrapolated to a complete basis.", "thermal_terms": "An ideal gas at 1 bar, of rigid rotors with PBE0-D3(BJ)'s unscaled harmonic vibrations. The entropy of modes under about 100 cm⁻¹ is damped by Grimme's formula. Only one conformer counts, so entropies and free energies of floppy molecules are rough. All the methods share these terms, and the spin–orbit shift.", "charges_and_bond_orders": "Intrinsic charges and spin populations come from the DFT code's own form of intrinsic atomic orbitals, and bond orders are Wiberg–Mayer indices in similar orbitals.", "spin_orbit_coupling": "Its shift is that of self-consistent two-component PBE0, in a triple-zeta basis with spin–orbit core potentials on heavy atoms. A light degenerate radical has its first-order lowering instead, and a free F, Cl or Br atom has its hydride's shift plus that lowering (an atom's from the DFT code's built-in PBE atom)."}, "check_against_measurements": "This reaction counts as unchecked, as the check had too few cases like it. On 30 measured exchange enthalpies (nearly all the mean, per ligand, of replacing all of a centre's halides, methyls or hydrides with HF or water), ωB97M-V is off by a mean of 5 kJ/mol (11%), and passes the marks that were set beforehand.", "check_of_the_search": "Of 139 random reactions that were searched again, with 2.5 times the effort and other random starts, 0 of 263 species and 2 of 32 saddles came out over 4 kJ/mol lower. The largest fall in a barrier was 41 kJ/mol (13%). The reaction enthalpies moved by a mean of 0.1 kJ/mol (0.04%). That leaves out 1 whose repeat hadn't ended.", "products_less_reactants": {"enthalpy_at_298_K_kJ_per_mol": {"ωB97M-V": -88.8, "PBE0-D3(BJ)": -94.1, "r²SCAN-D4": -90.2, "ωB97M(2)": -88.0, "CCSD(T)": -85.0}, "agreement": "The 5 values agree on its sign. They span 9 kJ/mol, or 10% of ωB97M-V's.", "its_parts_kJ_per_mol": {"ωB97M-V electronic energy": -100.0, "spin–orbit shift": 0.0, "PBE0-D3(BJ) zero-point energy": 13.6, "heating to 298 K": -2.3}, "PBE0-D3(BJ)_entropy_at_298_K_J_per_mol_K": 41, "ωB97M-V_Gibbs_energy_at_1_bar_kJ_per_mol": {"298 K": -101, "500 K": -110, "700 K": -118}, "D3(BJ)_dispersion's_part_of_PBE0's_value_kJ_per_mol": 5.2}, "barrier": {"path": "One step, in the reactant's spin, in which one molecule of the co-reactant binds to the centre, and passes a hydrogen to the leaving ligand's donor atom. No other mechanism was searched, and one may be faster. Any complex of the two reactants isn't calculated here. Where a Lewis acid meets a base such as NH3 or H2O, the barrier from their complex can be higher by 100 kJ/mol or more.", "search": "It's the lowest found in 32 tries with the learned potential OrbMol-v2, refined in ωB97M-V. Only the potential's own saddle, which lies close by, was followed downhill to both sides.", "check_against_measurements": "This kind of step is unchecked, as the check had no such case. A check on 9 measured activation energies (of β-hydride elimination from alkyls of B, Al and Ga, and of the decay of SiH4, Si2H6 and GeH4) missed its marks, as only 5 gave a saddle in PBE0. With ωB97M-V added for such saddles, 9 of the same cases give one, and ωB97M-V is off by a mean of 10 kJ/mol (6.3%), and most on Si2H6, whose saddle lies under its products. Its changes between like molecules are 83% off, and too few are clear for a verdict.", "notes": ["PBE0-D3(BJ) gave no saddle here that could be followed down to both sides, so for this barrier the structures and vibrations of the saddle and the reactants are ωB97M-V's.", "The saddle lies below the separate reactants, which first bind to each other."], "from_the_separate_reactants_to_the_saddle_without_tunnelling": {"enthalpy_at_298_K_kJ_per_mol": {"ωB97M-V": -28.0, "PBE0-D3(BJ)": -42.4, "r²SCAN-D4": -47.5, "ωB97M(2)": -29.0, "CCSD(T)": -30.9}, "agreement": "The 5 values agree on its sign. They span 19 kJ/mol, or 70% of ωB97M-V's.", "its_parts_kJ_per_mol": {"ωB97M-V electronic energy": -26.4, "spin–orbit shift": 0.0, "ωB97M-V zero-point energy": 3.9, "heating to 298 K": -5.7}, "ωB97M-V_entropy_at_298_K_J_per_mol_K": -165, "ωB97M-V_Gibbs_energy_at_1_bar_kJ_per_mol": {"298 K": 21, "500 K": 53, "700 K": 85}, "D3(BJ)_dispersion's_part_of_PBE0's_value_kJ_per_mol": -17.0}, "saddle_in_ωB97M-V_with_PBE0's_charges_and_orders": {"imaginary_wavenumber_cm⁻¹": 290, "breaking": [{"bond": "S–H", "length_Å": 1.448, "order": 0.72}, {"bond": "In–N", "length_Å": 2.114, "order": 0.65}], "forming": [{"bond": "N–H", "length_Å": 1.679, "order": 0.21}, {"bond": "In–S", "length_Å": 2.863, "order": 0.31}], "moving_hydrogen's_intrinsic_charge_e": 0.17, "centre's_intrinsic_charge_e": 1.01, "atoms_Å": "In 0.000 0.000 0.000; C -2.837 -0.913 -0.588; N -1.635 -1.197 0.167; C -1.927 -1.882 1.405; H -3.372 -1.842 -0.824; H -3.544 -0.265 -0.047; H -2.595 -0.429 -1.535; H -1.010 -2.121 1.949; H -2.446 -2.829 1.213; H -2.572 -1.298 2.081; C 1.867 -2.370 0.647; N 1.738 -0.926 0.769; C 3.014 -0.265 0.541; H 2.243 -2.678 -0.338; H 2.566 -2.757 1.397; H 0.903 -2.856 0.798; H 3.400 -0.407 -0.476; H 3.773 -0.650 1.233; H 2.924 0.810 0.714; C -1.028 2.418 -1.477; N 0.073 1.481 -1.384; C 1.326 2.096 -1.767; H -0.895 3.300 -0.832; H -1.136 2.785 -2.505; H -1.971 1.945 -1.198; H 1.267 2.475 -2.795; H 1.604 2.947 -1.127; H 2.143 1.374 -1.736; S 0.380 0.953 2.672; H 1.185 -0.124 2.136; H -0.564 0.111 3.113"}}, "rates": {"method": "Transition-state theory for this one path, with no tunnelling or recrossing, for a free precursor molecule in 100 Pa of the co-reactant. It's capped where the step or its reverse would outrun the collisions of hard spheres 5 Å across. Where the two bind by over about 90 kJ/mol, most of the precursor can be held as their complex, and reacts more slowly than this. It's the forward rate alone, in the high-pressure limit, so a small molecule at a reactor's pressure can be far slower, and a surface far faster. The rates aren't checked against measurements, and an error of 10 kJ/mol changes one 8-fold at 300 °C. The methods share their entropies, whose error can be tenfold too, and isn't in the spread.", "200 °C": {"log10_of_the_rate_per_s": {"ωB97M-V": 4.6, "PBE0-D3(BJ)": 6.2, "r²SCAN-D4": 6.7, "ωB97M(2)": 4.7, "CCSD(T)": 4.9}, "spread_across_methods_in_powers_of_ten": 2.2, "in_ωB97M-V": {"set_by": "the saddle", "ΔH_kJ_per_mol": -28, "log10_of_the_prefactor_of_exp(−ΔH/RT)_per_s": 1.5}}, "300 °C": {"log10_of_the_rate_per_s": {"ωB97M-V": 4.2, "PBE0-D3(BJ)": 5.5, "r²SCAN-D4": 5.9, "ωB97M(2)": 4.2, "CCSD(T)": 4.4}, "spread_across_methods_in_powers_of_ten": 1.8, "in_ωB97M-V": {"set_by": "the saddle", "ΔH_kJ_per_mol": -27, "log10_of_the_prefactor_of_exp(−ΔH/RT)_per_s": 1.7}}, "400 °C": {"log10_of_the_rate_per_s": {"ωB97M-V": 3.9, "PBE0-D3(BJ)": 5.0, "r²SCAN-D4": 5.4, "ωB97M(2)": 4.0, "CCSD(T)": 4.1}, "spread_across_methods_in_powers_of_ten": 1.5, "in_ωB97M-V": {"set_by": "the saddle", "ΔH_kJ_per_mol": -26, "log10_of_the_prefactor_of_exp(−ΔH/RT)_per_s": 1.9}}}, "species": [{"species": "In(NMe2)3", "name": "tris(dimethylamido)indium", "formula": "C6H18InN3", "spin": "singlet", "starts_relaxed": {"by the learned potential": 32, "by DFT, until clearly higher": 1}, "in_PBE0-D3(BJ)": {"bonds_to_the_centre": [{"ligand": "NMe2", "count": 3, "distances_Å": {"In–N": 2.021}, "bond_order": 0.87, "relaxed_force_constant_N_per_m": 252, "ligand's_intrinsic_charge_e": -0.35}], "angles_degrees": {"N–In–N": [120]}, "centre's_charge_e": {"intrinsic": 1.05, "Bader": 1.61}, "dipole_moment_D": 0.61, "highest_filled_level_eV": -5.65, "orbital_gap_eV": 4.82, "zero_point_energy_kJ_per_mol": 639.2, "entropy_at_298_K_J_per_mol_K": 523, "strongest_harmonic_infrared_bands_[cm⁻¹,km/mol]": [[1002, 359], [1242, 209], [2948, 750], [2982, 362], [3100, 131]], "atoms_Å": "In 0.000 0.000 0.000; C -2.950 -0.633 -0.400; N -1.736 -0.996 0.280; C -1.970 -1.857 1.408; H -3.485 -1.529 -0.749; H -3.651 -0.075 0.242; H -2.742 -0.019 -1.278; H -1.037 -2.119 1.909; H -2.451 -2.797 1.095; H -2.631 -1.398 2.161; C 1.824 -2.229 0.982; N 1.746 -0.865 0.533; C 2.930 -0.112 0.848; H 2.691 -2.739 0.536; H 1.933 -2.315 2.076; H 0.935 -2.792 0.691; H 3.818 -0.553 0.369; H 3.135 -0.078 1.930; H 2.849 0.919 0.499; C -1.065 2.628 -1.130; N 0.019 1.682 -1.119; C 1.229 2.224 -1.675; H -0.836 3.541 -0.557; H -1.301 2.947 -2.156; H -1.973 2.196 -0.705; H 1.068 2.561 -2.710; H 1.608 3.093 -1.113; H 2.022 1.474 -1.701"}}, {"species": "H2S", "name": "hydrogen sulfide", "formula": "H2S", "smiles": "S", "spin": "singlet"}, {"species": "In(NMe2)2(SH)", "name": "bis(dimethylamido)(sulfanyl)indium", "formula": "C4H13InN2S", "spin": "singlet", "starts_relaxed": {"by the learned potential": 32, "by DFT, until clearly higher": 1}, "in_PBE0-D3(BJ)": {"bonds_to_the_centre": [{"ligand": "NMe2", "count": 2, "distances_Å": {"In–N": 2.008}, "bond_order": 0.9, "relaxed_force_constant_N_per_m": 303, "ligand's_intrinsic_charge_e": -0.33}, {"ligand": "SH", "count": 1, "distances_Å": {"In–S": 2.388}, "bond_order": 0.98, "relaxed_force_constant_N_per_m": 178, "ligand's_intrinsic_charge_e": -0.27}], "angles_degrees": {"N–In–N": [123], "N–In–S": [116, 120]}, "centre's_charge_e": {"intrinsic": 0.94, "Bader": 1.51}, "dipole_moment_D": 1.71, "highest_filled_level_eV": -5.82, "orbital_gap_eV": 4.79, "zero_point_energy_kJ_per_mol": 449.6, "entropy_at_298_K_J_per_mol_K": 498, "strongest_harmonic_infrared_bands_[cm⁻¹,km/mol]": [[1005, 195], [1015, 52], [1244, 147], [2961, 554], [2988, 217]], "atoms_Å": "In 0.000 0.000 0.000; C 0.430 2.576 1.528; N -0.362 1.901 0.536; C -1.394 2.733 -0.019; H 1.202 1.919 1.934; H 0.938 3.461 1.114; H -0.186 2.923 2.371; H -2.056 3.127 0.767; H -2.022 2.179 -0.719; H -0.982 3.602 -0.556; C -1.530 -0.180 -2.645; N -0.868 -0.886 -1.581; C -0.805 -2.304 -1.808; H -1.515 0.898 -2.481; H -2.583 -0.486 -2.746; H -1.047 -0.367 -3.616; H -0.257 -2.549 -2.731; H -0.306 -2.816 -0.982; H -1.809 -2.744 -1.902; S 1.510 -1.222 1.390; H 1.605 -2.244 0.524"}}, {"species": "HNMe2", "name": "dimethylamine", "formula": "C2H7N", "smiles": "CNC", "spin": "singlet"}], "run_times": ["search over shapes, conformers and spins, with the learned potential OrbMol-v2, 4 runs (3 to 28 atoms): 16 to 223 s each on 4 vCPUs (AMD EPYC).", "PBE0-D3(BJ) relaxations and vibrations, in the DFT code (28 atoms): 216 s on 16 vCPUs (AMD EPYC).", "single points in four functionals, with PBE0's charges and bond orders, in the DFT code, 3 runs (28 to 31 atoms): 156 to 183 s each on 16 vCPUs (AMD EPYC).", "PBE0-D3(BJ) relaxations and vibrations, in the DFT code, 2 runs (3 to 10 atoms): 8 to 17 s each on 4 vCPUs (AMD EPYC).", "single points in four functionals, with PBE0's charges and bond orders, in the DFT code, 3 runs (3 to 10 atoms): 10 to 28 s each on 4 vCPUs (AMD EPYC).", "PBE0-D3(BJ) relaxations and vibrations, in the DFT code (21 atoms): 255 s on 8 vCPUs (AMD EPYC).", "single points in four functionals, with PBE0's charges and bond orders, in the DFT code (21 atoms): 165 s on 8 vCPUs (AMD EPYC).", "PBE0 single points without and with spin–orbit coupling, in the DFT code, 4 runs (21 to 31 atoms): 22 to 57 s each on 8 vCPUs (AMD EPYC).", "CCSD(T) in a triple-zeta basis, and MP2 in a quadruple-zeta one, in the DFT code, 3 runs (28 to 31 atoms): 35 to 71 s each on one H200.", "PBE0 single points without and with spin–orbit coupling, in the DFT code, 3 runs (3 to 10 atoms): 3 to 5 s each on 4 vCPUs (AMD EPYC).", "CCSD(T) in a triple-zeta basis, and MP2 in a quadruple-zeta one, in the DFT code, 2 runs (3 atoms): 7 s each on 4 vCPUs (AMD EPYC).", "CCSD(T) in a triple-zeta basis, and MP2 in a quadruple-zeta one, in the DFT code (21 atoms): 376 s on 32 vCPUs (AMD EPYC).", "CCSD(T) in a triple-zeta basis, and MP2 in a quadruple-zeta one, in the DFT code (10 atoms): 11 s on 8 vCPUs (AMD EPYC).", "search for the saddle point, with the learned potential OrbMol-v2 (31 atoms): 997 s on 4 vCPUs (AMD EPYC).", "PBE0-D3(BJ) saddle search and vibrations, in the DFT code (31 atoms): 448 s on 16 vCPUs (AMD EPYC).", "ωB97M-V saddle search, relaxations and vibrations, in the DFT code (31 atoms): 432 s on 32 vCPUs (AMD EPYC)."]}